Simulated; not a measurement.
{"formula": "HgRuBr6", "space_group": "C2/m", "property": "Mössbauer parameters", "of": {"nucleus": "99Ru"}, "method": {"name": "r²SCAN+rVV10", "program": "dft", "known_error": "In our tests its isomer shifts missed 11 measured ones by 0.06 mm/s on average, of a range of 1.9."}, "notes": ["The parameters are for atoms at rest. Velocities are for the γ ray of 89.4 keV. The coupling is eQVzz, for the excited level's tabulated quadrupole moment Q of +231 mb (Stone, IAEA, INDC(NDS)-0833, 2021).", "The hyperfine field rests on the calculated magnetic order, leaves out its orbital and dipolar parts, which can be as large, and isn't given as a value. In our tests on two oxides, with parallel spins, it was 0.9 and 2.9 times the measured one.", "The isomer shift is against Ru metal, from the density at the nucleus by a straight line that is fitted to the measured shifts of 11 sites. Four of those are complex ions, which we calculated in salts of our own choice. We haven't compared this nucleus's calculated couplings with measured ones.", "Spin–orbit coupling is left out, which can move the gradients at and beside Hg. In our tests it moved some heavy elements' by next to nothing, and Bi's in Bi₂Se₃ by over half.", "The gradients are those of the magnetic state, whose order, uneven filling of the orbitals or slight distortion can give a site a gradient or an asymmetry that the structure's symmetry forbids.", "The gradient at Ru depends on how its open d shell is filled, which spin–orbit coupling, left out here, can change. In our tests on four salts of Fe with nearly degenerate d orbitals, the splittings were mostly 1.6 to 3 times too large.", "The remaining notes are on the crystal's structure and ground state.", "Without a U, the gap in r²SCAN+rVV10 of a compound with moments on an open d shell can be several times too narrow.", "The magnetic orders were compared without spin–orbit coupling, which is strong on Ru, and can change which is lowest.", "r²SCAN+rVV10 can choose the wrong magnetic order, or give one to a crystal that really has none."], "structure": {"cell": {"a": 6.803, "b": 10.929, "c": 6.664, "beta": 110.66}, "sites": [["Hg", "2a", 0, 0, 0], ["Ru", "2d", 0, 0.5, 0.5], ["Br", "4i", 0.2763, 0, 0.7143], ["Br", "8j", 0.2252, 0.3378, 0.7374]], "relaxed_in": "r²SCAN+rVV10", "starting_structure": "a calculated one from the Alexandria database"}, "values": {"sites": {"Ru": {"isomer_shift_mm_per_s": -0.46, "quadrupole_coupling_mm_per_s": 0.95, "Vzz_1e21_V_per_m2": 12.2, "asymmetry": 0.03, "Vzz_axis": "towards a neighbouring Br", "contact_hyperfine_field_T": null}}}, "ground_state": {"method": "r²SCAN+rVV10", "program": "dft", "energy_above_hull_meV_per_atom": 16, "magnetic_order": "antiferromagnetic"}, "notes_on_the_results": {"notes": ["At Ru the calculation gives a contact hyperfine field of size 28.4 T.", "By Löwdin's projections, Ru's d orbitals hold 6.76 electrons, and dxy + dx²−y² − (dxz + dyz)/2 − dz² is +0.48, with z along the axis of Vzz. These counts move charge from anions to cations, so they compare only between sites with like neighbours, and to about 0.03 electron. A positive imbalance makes Vzz more positive, but uneven p orbitals, which aren't counted, often outweigh it."]}, "run_times": {"this_property": ["r²SCAN+rVV10 single point with electric field gradients (16 atoms, 90 k-points, spin-polarised): 42 s on 16 vCPUs (Intel Xeon).", "r²SCAN+rVV10 single point (16 atoms, 90 k-points, spin-polarised): 50 s on 16 vCPUs (Intel Xeon).", "Together these used 25 vCPU-minutes."]}}